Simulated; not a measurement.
{"material": "amorphous SiO₂/largely crystalline HfO₂ with an oxide layer of 75% V and 25% La", "family": "dipole layers between amorphous silica and largely crystalline hafnia", "design": {"dopant": "La", "codopant": "V", "share": 75}, "added_cations_1e14_per_cm2": {"La": 1.81, "V": 5.44}, "method": "Learned potentials made this structure. NEP89 quenched the two films, and PET-MAD relaxed them, and then, with every mass set to 25 u, melted the middle of the stack at 5000 K, held it at 3200 K for 4.5 ps, cooled it to 1400 K in 9 ps and then to 100 K, and relaxed it. r²SCAN at 500 eV (PAW, Γ point, dipole correction) then relaxed it for up to 12 steps, towards 0.12 eV/Å. Atoms tagged 0 stayed where the potentials put them, and those tagged 2 moved as one body. The undoped stacks' and crystalline oxides' values were calculated beforehand in the DFT code, with the same PAW files. A threshold shift is the vacuum step of a blank, which is the same stack with a layer of HfO₂, less this stack's.", "check_against_measurements": "This method missed its check: for six elements, differences between mean shifts were 0.32 V off, where 0.25 was allowed and predicting no change gives 0.44. That supports a large change's direction, and not its size. The other quantities are unchecked. No measured shift was compared for V.", "limits": "There is no silicon channel, gate metal or fixed charge, and the layer was put at the interface by hand. The potentials have no explicit long-range electrostatics. PET-MAD's energies favour large dipoles more than r²SCAN's do, so it probably exaggerates differences between layers. The slab's free faces can set its gap. The melt's height is fixed by an assumed volume for each oxide, which the added thickness mostly repeats.", "note": "This is one small glass. Its step scatters from glass to glass by 0.6 to 1.2 V, depending on the layer, so only the mean of many is a prediction. A state's shares are as the DFT code divides it among the atoms, and another division would give other shares.", "zero_of_the_shifts": "The blank only adds HfO₂ to HfO₂, which should shift nothing, yet its vacuum step lies 0.26 ± 0.05 V from that of the stack with no layer, for an unknown cause. So the zero of these shifts is unsure by about that much, and those from the blank were mostly more negative than the measured ones.", "threshold_shift_of_all_cells_V": {"mean": -0.343, "standard_error": 0.073, "cells": 127, "mean_from_the_stack_with_no_layer": -0.077}, "r2SCAN": {"vacuum_step_hafnia_less_silica_eV": -1.332, "slab_gap_eV": 2.231, "highest_filled_state_shares": {"O": 0.95, "Si": 0.0, "Hf": 0.04, "La": 0.0, "V": 0.0}, "lowest_empty_state_shares": {"O": 0.23, "Si": 0.02, "Hf": 0.0, "La": 0.0, "V": 0.75}, "threshold_shift_V": -0.37, "largest_force_left_eV_per_angstrom": 0.08, "dopants": {"La": {"effective_coordination_number": 5.21, "oxygen_bond_angstrom": 2.393, "share_of_its_oxygens_on_Si": 0.33, "share_of_its_oxygens_on_Hf": 0.58}, "V": {"effective_coordination_number": 3.83, "oxygen_bond_angstrom": 1.713, "share_of_its_oxygens_on_Si": 0.22, "share_of_its_oxygens_on_Hf": 0.52}}, "Si_O_Si_bridges": 44, "oxygens_on_one_Si": 8, "O_O_bonds": 0}, "structure_from_the_learned_potentials": {"cell_angstrom": [10.5, 10.5, 30.0], "elements": "O O O O O Si Si Si Si O Si Si O O O O O O O O Si Si O O Si Si O O O O Si O O Si Si O O Si O O Si Si Si Si O Si O O O O O O Si Si O O O Si O O O O O Si O O O O O Si O O Hf O Hf Hf Hf Hf O O O O O O O O O O O Hf O O O O O O O O O O O O O O Hf Hf Hf O O O O O Hf Hf Hf O O O O O Hf Hf Hf Hf Hf Hf O Hf O Hf Hf O O O O O Hf Hf O O Hf O O O O La O O O O V O V V O O O O O V O V O V O O O O O La", "tags": "01101001111001001110010101100011110000111111101110000111000000000011100122111121112121122122212112121221121221212121121212212222112211112122211211111111111111111111111111", "positions_angstrom": [[1.5, 6.109, 8.679], [9.995, 1.965, 11.993], [9.512, 9.76, 12.022], [9.453, 1.032, 5.352], [0.274, 7.535, 12.753], [4.208, 8.184, 6.357], [9.647, 2.476, 6.147], [8.57, 5.861, 11.042], [0.229, 8.734, 11.628], [3.848, 9.318, 10.731], [7.496, 3.873, 9.561], [3.072, 6.487, 8.546], [7.533, 4.379, 8.048], [9.317, 4.742, 12.042], [8.498, 3.562, 5.733], [2.8, 2.696, 7.671], [2.307, 1.58, 10.003], [0.927, 3.682, 10.793], [5.254, 6.14, 17.192], [9.347, 2.106, 7.71], [7.524, 4.675, 6.462], [9.919, 3.431, 11.268], [7.769, 8.031, 7.791], [3.477, 3.872, 10.728], [6.704, 9.218, 7.82], [0.132, 6.916, 9.046], [8.232, 7.217, 11.769], [3.265, 4.152, 5.587], [8.193, 6.123, 6.077], [9.105, 8.671, 5.551], [2.272, 2.831, 11.044], [5.922, 3.076, 12.609], [9.225, 0.525, 9.842], [6.301, 2.008, 11.448], [9.963, 10.041, 5.863], [0.976, 9.902, 5.344], [5.645, 8.907, 6.636], [2.952, 1.328, 8.536], [5.266, 0.803, 11.208], [2.159, 5.8, 11.976], [5.623, 4.508, 13.364], [3.107, 9.321, 12.159], [9.09, 0.722, 11.442], [3.583, 5.412, 11.258], [9.563, 5.958, 9.756], [2.338, 2.895, 6.114], [7.616, 1.17, 11.881], [3.732, 6.47, 10.042], [7.206, 5.164, 10.496], [3.351, 7.867, 7.71], [0.69, 3.065, 5.982], [9.98, 10.101, 7.486], [4.397, 5.188, 6.225], [4.93, 10.275, 9.997], [5.98, 9.263, 9.296], [4.794, 5.453, 12.331], [5.934, 4.643, 6.022], [2.359, 10.478, 5.959], [3.961, 5.355, 7.793], [3.424, 9.337, 5.537], [2.252, 0.192, 7.591], [2.692, 1.472, 5.364], [4.458, 0.77, 8.799], [8.807, 7.499, 6.684], [10.143, 7.243, 7.547], [4.354, 6.725, 5.61], [0.304, 8.171, 10.089], [8.93, 3.258, 10.0], [6.427, 2.739, 9.989], [9.003, 0.622, 8.267], [7.481, 0.161, 7.837], [1.555, 9.636, 11.856], [3.918, 4.986, 24.227], [5.068, 3.235, 24.652], [7.791, 8.619, 20.463], [6.368, 4.741, 16.186], [2.647, 5.108, 20.434], [2.6, 1.31, 20.544], [10.318, 3.245, 24.656], [3.734, 9.948, 20.256], [6.712, 6.715, 20.909], [1.612, 1.473, 18.846], [2.626, 3.243, 24.603], [9.39, 3.083, 20.25], [5.388, 4.987, 22.838], [6.602, 10.358, 20.967], [1.502, 6.635, 21.077], [5.387, 8.488, 22.836], [10.314, 10.244, 24.651], [2.281, 0.908, 16.878], [7.872, 10.242, 24.602], [7.914, 8.492, 22.644], [5.389, 1.49, 22.833], [3.559, 1.871, 15.26], [2.623, 10.24, 24.599], [9.068, 10.185, 20.37], [9.555, 8.721, 15.422], [2.667, 1.495, 22.644], [4.861, 4.278, 14.796], [2.665, 8.494, 22.639], [6.128, 8.606, 19.07], [5.065, 10.239, 24.648], [5.063, 6.737, 24.651], [8.023, 6.04, 16.356], [5.662, 3.325, 19.261], [1.253, 10.245, 23.126], [5.248, 10.468, 19.117], [7.916, 4.991, 22.646], [10.314, 6.741, 24.652], [9.254, 7.002, 20.866], [7.871, 6.745, 24.602], [1.086, 9.789, 17.046], [6.506, 3.239, 23.126], [8.23, 1.407, 20.544], [1.256, 3.245, 23.128], [8.7, 7.92, 18.667], [0.803, 8.275, 19.277], [7.918, 1.494, 22.645], [4.037, 0.271, 17.597], [7.875, 3.242, 24.603], [5.502, 6.612, 19.126], [3.916, 8.488, 24.224], [9.166, 8.492, 24.23], [8.307, 4.923, 20.511], [6.502, 6.739, 23.127], [9.169, 4.991, 24.23], [2.622, 6.744, 24.595], [3.921, 1.488, 24.227], [4.46, 1.856, 19.922], [0.426, 3.217, 18.604], [6.504, 10.24, 23.126], [0.137, 8.494, 22.84], [7.733, 0.309, 16.39], [6.906, 3.244, 20.985], [9.487, 1.739, 17.976], [7.508, 3.068, 16.358], [9.17, 1.494, 24.231], [2.34, 8.478, 20.531], [0.139, 1.498, 22.84], [2.667, 4.989, 22.642], [1.251, 6.743, 23.123], [3.64, 7.114, 19.708], [9.911, 5.311, 19.208], [0.137, 4.993, 22.838], [1.485, 0.596, 14.77], [3.068, 4.433, 16.446], [3.243, 7.884, 12.932], [4.58, 4.81, 20.02], [6.896, 5.28, 14.042], [2.344, 5.71, 14.52], [2.756, 1.236, 13.943], [6.892, 1.488, 18.818], [9.705, 5.643, 16.396], [10.039, 7.12, 19.293], [2.385, 2.346, 12.594], [1.602, 8.057, 14.984], [1.742, 3.247, 20.898], [10.102, 5.765, 14.792], [5.08, 3.534, 17.388], [7.948, 1.64, 17.233], [0.239, 6.901, 17.175], [0.503, 8.451, 16.167], [1.407, 10.26, 21.092], [1.911, 6.83, 13.407], [7.023, 4.943, 18.946], [10.036, 4.119, 16.938], [1.975, 4.64, 18.633], [3.671, 10.41, 13.222], [1.593, 2.773, 16.808], [8.4, 7.206, 13.972]]}, "structure_after_r2SCAN": {"cell_angstrom": [10.5, 10.5, 30.0], "elements": "O O O O O Si Si Si Si O Si Si O O O O O O O O Si Si O O Si Si O O O O Si O O Si Si O O Si O O Si Si Si Si O Si O O O O O O Si Si O O O Si O O O O O Si O O O O O Si O O Hf O Hf Hf Hf Hf O O O O O O O O O O O Hf O O O O O O O O O O O O O O Hf Hf Hf O O O O O Hf Hf Hf O O O O O Hf Hf Hf Hf Hf Hf O Hf O Hf Hf O O O O O Hf Hf O O Hf O O O O La O O O O V O V V O O O O O V O V O V O O O O O La", "tags": "01101001111001001110010101100011110000111111101110000111000000000011100122111121112121122122212112121221121221212121121212212222112211112122211211111111111111111111111111", "positions_angstrom": [[1.5, 6.109, 8.679], [10.043, 1.963, 11.961], [9.532, 9.76, 12.011], [9.453, 1.032, 5.352], [0.298, 7.535, 12.72], [4.208, 8.184, 6.357], [9.647, 2.476, 6.147], [8.588, 5.841, 11.033], [0.24, 8.736, 11.604], [3.852, 9.31, 10.69], [7.519, 3.855, 9.552], [3.072, 6.487, 8.546], [7.533, 4.379, 8.048], [9.348, 4.731, 12.025], [8.498, 3.562, 5.733], [2.8, 2.696, 7.671], [2.316, 1.581, 10.004], [0.949, 3.7, 10.747], [5.213, 6.077, 17.104], [9.347, 2.106, 7.71], [7.524, 4.675, 6.462], [9.952, 3.431, 11.241], [7.769, 8.031, 7.791], [3.497, 3.893, 10.669], [6.704, 9.218, 7.82], [0.132, 6.914, 9.041], [8.248, 7.2, 11.752], [3.265, 4.152, 5.587], [8.193, 6.123, 6.077], [9.105, 8.671, 5.551], [2.294, 2.859, 11.009], [5.927, 3.064, 12.561], [9.221, 0.523, 9.84], [6.339, 1.982, 11.43], [9.963, 10.041, 5.863], [0.976, 9.902, 5.344], [5.645, 8.907, 6.636], [2.952, 1.328, 8.536], [5.324, 0.764, 11.19], [2.18, 5.787, 11.967], [5.634, 4.491, 13.313], [3.114, 9.321, 12.112], [9.119, 0.726, 11.44], [3.598, 5.419, 11.232], [9.566, 5.951, 9.742], [2.338, 2.895, 6.114], [7.656, 1.178, 11.914], [3.738, 6.493, 10.034], [7.224, 5.134, 10.5], [3.351, 7.867, 7.71], [0.69, 3.065, 5.982], [9.98, 10.101, 7.486], [4.397, 5.188, 6.225], [4.943, 10.264, 9.979], [5.986, 9.244, 9.289], [4.814, 5.458, 12.297], [5.934, 4.643, 6.022], [2.359, 10.478, 5.959], [3.961, 5.355, 7.793], [3.424, 9.337, 5.537], [2.252, 0.192, 7.591], [2.692, 1.472, 5.364], [4.458, 0.77, 8.799], [8.807, 7.499, 6.684], [10.143, 7.243, 7.547], [4.354, 6.725, 5.61], [0.299, 8.179, 10.068], [8.962, 3.258, 9.978], [6.479, 2.691, 9.964], [9.003, 0.622, 8.267], [7.481, 0.161, 7.837], [1.567, 9.644, 11.814], [3.882, 4.9, 24.109], [5.032, 3.149, 24.534], [7.755, 8.541, 20.349], [6.373, 4.694, 16.121], [2.61, 5.036, 20.331], [2.577, 1.222, 20.428], [10.282, 3.159, 24.538], [3.69, 9.852, 20.102], [6.679, 6.625, 20.796], [1.612, 1.415, 18.728], [2.59, 3.157, 24.485], [9.351, 3.003, 20.113], [5.352, 4.901, 22.72], [6.565, 10.278, 20.848], [1.438, 6.554, 20.954], [5.351, 8.402, 22.718], [10.278, 10.158, 24.533], [2.297, 0.86, 16.77], [7.836, 10.156, 24.483], [7.878, 8.406, 22.526], [5.353, 1.404, 22.715], [3.62, 1.806, 15.196], [2.587, 10.154, 24.48], [9.029, 10.102, 20.274], [9.547, 8.739, 15.354], [2.631, 1.409, 22.526], [4.861, 4.243, 14.73], [2.629, 8.408, 22.521], [6.088, 8.512, 18.972], [5.029, 10.153, 24.53], [5.026, 6.651, 24.533], [8.028, 5.993, 16.296], [5.634, 3.235, 19.163], [1.217, 10.159, 23.008], [5.226, 10.383, 18.997], [7.88, 4.905, 22.528], [10.278, 6.655, 24.534], [9.221, 6.921, 20.76], [7.835, 6.659, 24.484], [1.068, 9.772, 16.98], [6.47, 3.153, 23.008], [8.196, 1.328, 20.435], [1.22, 3.159, 23.01], [8.662, 7.858, 18.561], [0.77, 8.202, 19.149], [7.882, 1.408, 22.527], [4.042, 0.179, 17.466], [7.839, 3.156, 24.485], [5.458, 6.527, 19.038], [3.88, 8.402, 24.106], [9.13, 8.406, 24.111], [8.272, 4.842, 20.388], [6.466, 6.652, 23.009], [9.133, 4.905, 24.112], [2.586, 6.658, 24.476], [3.885, 1.402, 24.109], [4.44, 1.757, 19.809], [0.412, 3.141, 18.475], [6.468, 10.154, 23.008], [0.101, 8.408, 22.721], [7.68, 0.253, 16.262], [6.877, 3.161, 20.871], [9.492, 1.652, 17.822], [7.502, 3.015, 16.275], [9.134, 1.408, 24.112], [2.296, 8.397, 20.414], [0.103, 1.411, 22.722], [2.631, 4.903, 22.524], [1.215, 6.657, 23.005], [3.594, 7.01, 19.62], [9.832, 5.25, 19.046], [0.101, 4.907, 22.719], [1.51, 0.592, 14.688], [3.069, 4.429, 16.386], [3.26, 7.896, 12.902], [4.537, 4.711, 19.909], [6.91, 5.249, 13.996], [2.368, 5.751, 14.511], [2.788, 1.243, 13.874], [6.883, 1.419, 18.699], [9.711, 5.59, 16.308], [10.001, 7.051, 19.191], [2.428, 2.404, 12.566], [1.602, 8.079, 14.928], [1.705, 3.162, 20.789], [10.094, 5.777, 14.707], [5.067, 3.476, 17.294], [7.939, 1.572, 17.114], [0.23, 6.86, 17.084], [0.487, 8.437, 16.108], [1.38, 10.178, 20.972], [1.929, 6.841, 13.38], [6.986, 4.866, 18.834], [10.076, 4.046, 16.789], [1.916, 4.595, 18.544], [3.697, 10.421, 13.15], [1.63, 2.725, 16.711], [8.362, 7.235, 13.948]]}, "run_times": ["melt and quench of 2 cells with the learned potential PET-MAD, 64 runs (170 atoms): 3,049 to 9,246 s each on 4 vCPUs (AMD EPYC).", "r²SCAN relaxation, 128 runs (170 atoms): 120 to 1,245 s each on 16 vCPUs (AMD EPYC, Intel Xeon).", "HSE06 single point, 4 runs (170 atoms): 857 to 1,393 s each on 16 vCPUs (AMD EPYC, Intel Xeon)."]}